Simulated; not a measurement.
{"formula": "SrSnSe2", "space_group": "R-3m", "property": "effective masses", "method": {"name": "r²SCAN+rVV10 without spin–orbit coupling or phonons, as the bare bands' conductivity masses, averaged over each edge's carriers at 300 K", "program": "The DFT code and BoltzTraP2 26.3.1", "known_error": "In our tests against HSE06 with spin–orbit coupling, r²SCAN's mean masses were 8% off for the electrons of 12 semiconductors and 13% off for the holes of nine, which were mostly too light."}, "notes": ["A carrier's mass is the harmonic mean over directions.", "The distance to the next band is the least at one k-point, among the states within 0.1 eV of the edge.", "Spin–orbit coupling on its heavy atoms can change the masses markedly.", "Coordinates of k are in the reciprocal axes of the conventional cell.", "The remaining notes are on the crystal's structure and ground state.", "The gap in r²SCAN+rVV10 is typically 20 to 30% too narrow, by our tests."], "caution": "The crystal's structure or ground state is in some doubt; see the notes after the results.", "structure": {"cell": {"a": 4.34, "c": 21.381}, "sites": [["Sr", "3a", 0, 0, 0], ["Sn", "3b", 0, 0, 0.5], ["Se", "6c", 0, 0, 0.2482]], "relaxed_in": "r²SCAN+rVV10", "starting_structure": "a calculated one from the Alexandria database"}, "values": {"electron_mass_mₑ": 0.27, "electron_masses_by_direction_mₑ": {"in the ab plane": 0.2, "along c": 0.71}, "electron_density_of_states_mass_mₑ": 0.28, "effective_density_of_conduction_states_at_300_K_per_cm3": 3.8e+18, "conduction_bottom_at": "zone-boundary point k = (0, 0, 1.5)", "distance_to_the_next_conduction_band_eV": 1.09, "hole_mass_mₑ": 0.39, "hole_masses_by_direction_mₑ": {"in the ab plane": 0.42, "along c": 0.34}, "hole_density_of_states_mass_mₑ": 0.36, "effective_density_of_valence_states_at_300_K_per_cm3": 5.4e+18, "valence_top_at": "zone-boundary point k = (0, 0, 1.5)", "distance_to_the_next_valence_band_eV": 1.25}, "ground_state": {"method": "r²SCAN+rVV10", "program": "dft", "energy_above_hull_meV_per_atom": 75, "magnetic_order": "none"}, "notes_on_the_results": {"notes": ["The remaining notes are on the crystal's structure and ground state.", "Another structure of this formula, one from Alexandria in space group Cm, lies 57 meV per atom below the crystal."]}, "run_times": {"this_property": ["r²SCAN+rVV10 single point with band energies, 6 runs (4 atoms, 108 k-points): from 9 s to 17 s (both of those: bands at 320 k-points) on 4 vCPUs (Intel Xeon), summing to 74 s.", "BoltzTraP2, band interpolation and Boltzmann transport (4 atoms, 2 bands, 490 irreducible k-points): 21 s on 4 vCPUs (AMD EPYC).", "Together these used 6.3 vCPU-minutes."]}}